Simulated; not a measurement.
{"formula": "C14H10Cl2Fe2O4Si", "space_group": "C2/c", "property": "refractive index and optical absorption", "method": {"name": "r²SCAN+rVV10 by independent particles, moved to HSE06's gap, without excitons, local fields, phonons or spin–orbit coupling", "program": "dft", "known_error": "In our tests on three crystals of molecules or rare-gas atoms the refractive index was 6 to 9% too high, partly because their relaxed cells are denser than the measured ones."}, "notes": ["The onsets rest on HSE06's gap, which is too narrow in such crystals, and leave out excitons, which lower a real edge and so take back much of that error, or reverse it. In our two tests, that gap lay 0.3 and 0.4 eV above the measured edge of absorption.", "The remaining notes are on the crystal's structure and ground state.", "In a crystal of molecules, the gap in r²SCAN+rVV10 was typically 35 to 45% narrower than by G₀W₀ in our tests."], "caution": "Some of these results are doubtful; see the notes after them.", "values": {"refractive_index_at_long_wavelengths": 1.85, "electronic_permittivity": 3.43, "refractive_index_at_589_nm": 1.9, "refractive_index_at_589_nm_by_polarisation": {"at 45° from a": 1.83, "along b": 1.92, "at 14° from c": 1.97}, "birefringence_at_long_wavelengths": 0.125, "birefringence_at_589_nm": 0.141, "abbe_number": 23, "onset_of_direct_absorption_at_1_per_μm_eV": 4.43, "onset_above_band_gap_eV": 0.04, "onset_of_direct_absorption_at_10_per_μm_eV": 4.45, "direct_absorption_at_589_nm_per_μm": 0, "efficiency_of_an_ideal_solar_cell_0.5_μm_thick_by_direct_absorption_percent": 0.0}, "structure": {"cell": {"a": 18.691, "b": 7.435, "c": 13.33, "beta": 120.97}, "sites": [["Fe", "8f", 0.1235, 0.2433, 0.3056], ["H", "8f", 0.0109, 0.1944, 0.0578], ["H", "8f", 0.039, 0.0879, 0.7017], ["H", "8f", 0.1558, 0.3568, 0.1279], ["H", "8f", 0.2031, 0.0983, 0.86], ["H", "8f", 0.2233, 0.3239, 0.6861], ["Si", "4e", 0, 0.387, 0.25], ["C", "8f", 0.0701, 0.1536, 0.1313], ["C", "8f", 0.085, 0.0053, 0.2068], ["C", "8f", 0.1273, 0.1792, 0.4326], ["C", "8f", 0.1475, 0.2389, 0.1679], ["C", "8f", 0.1714, 0.4483, 0.3616], ["C", "8f", 0.1727, -0.0022, 0.2896], ["C", "8f", 0.2113, 0.1417, 0.2657], ["O", "8f", 0.1317, 0.135, 0.5186], ["O", "8f", 0.2051, 0.4171, 0.9], ["Cl", "8f", 0.0184, 0.427, 0.884]], "relaxed_in": "r²SCAN+rVV10", "starting_structure": "a measured one from the Crystallography Open Database"}, "ground_state": {"method": "r²SCAN+rVV10", "program": "dft", "energy_above_hull_meV_per_atom": 330, "magnetic_order": "none"}, "notes_on_the_results": {"notes": ["Every transition is moved up by 0.99 eV, which makes the least direct gap 4.43 eV, as in HSE06. The band gap in HSE06 is 4.39 eV, and without phonons nothing is absorbed between the two.", "The transition across r²SCAN+rVV10's least direct gap, at Γ, is forbidden or nearly so: its Kane energy 2|p|²/m is under 0.01 eV. The first transition at that point whose mean Kane energy is 1 eV or more lies 0.08 eV higher. But absorption is strong just above that gap, so the transition across the least direct gap doesn't describe the edge.", "Some polarisation reaches 1 per μm at 4.43 eV, and at 4.63 eV all of them do, a spread of 0.20 eV. The first polarisation lies at 4° from a and the last along b, 90° apart.", "Up to 11 eV, the mean ε₂, smoothed by 0.1 eV, has 5 peaks, of which the lowest in energy and the most prominent are 3.2 at 4.5 eV, 6.9 at 6.6 eV, 3.9 at 7.3 eV and 3.8 at 8.5 eV.", "If this gap lies between the filled and the empty d levels of Fe, HSE06 may overstate it, since in pyrite it sets such levels over 1 eV farther apart than GW does (Zhang and Jiang, 2021, Front. Chem. 9, 747972). The onsets would then be too high, and the index too low."]}, "run_times": {"this_property": ["HSE06 single point with band energies (66 atoms, 12 k-points, bands at 4 k-points): 58 s on 32 vCPUs (Intel Xeon).", "r²SCAN+rVV10 single point with independent-particle optics (66 atoms, 24 k-points, 12-point k-mesh for the optics, 338 bands, k·p interpolation between the k-points): 1.8 min on 16 vCPUs (Intel Xeon).", "r²SCAN+rVV10 single point with independent-particle optics (66 atoms, 24 k-points, 1 k-point for the optics, 118 empty bands): 78 s on 16 vCPUs (Intel Xeon).", "Together these used 80 vCPU-minutes."]}}